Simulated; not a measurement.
{"film": "NiAl", "face": "NiAl(100)", "precursor": "NiCp(NO)", "co_reactants": ["Al(CH3)2Cl", "H2"], "abbreviations": {"CpH": "cyclopentadiene, C5H6", "Cp": "cyclopentadienyl, C5H5"}, "about": "A calculated cycle of thermal atomic layer deposition (ALD), in growth on one face of the film itself, so it says nothing of nucleation on another material. Its values are calculated, and use a measurement only where they say so. The precursor and the process may never have been tried, and volatility wasn't calculated. * marks an adsorbed species, (g) a gas and (s) a solid. Formulas show which atoms are joined, and no multiple bonds.", "caveat": "In rev-vdW-DF2's tests of this slab with Cl, CO and an adatom, a finer k-mesh than the energies' moved an energy of adsorption by up to 0.02 eV (1.4%), a wider cell (where the site was the same) by 0.007 eV (0.4%), and more held layers by 0.03 eV (1.9%), where the percentages are of those energies' mean size.", "series": ["Thermal ALD on NiAl(100) with Al(CH3)2Cl and then H2, in which the metal's precursor changes", "Thermal ALD on NiAl(100) from NiCp(NO), in which the co-reactant changes", "Thermal ALD from NiCp(NO) and Al(CH3)2Cl and then H2, in which the film or its face changes"], "conditions": "NiCp(NO) at 10 Pa for 2 s, then Al(CH3)2Cl at 100 Pa for 10 s, then H2 at 100 Pa for 10 s, each followed by 5 s in vacuum. Single Al(CH3)2Cl units are in equilibrium with larger molecules, which are taken to land as such units with no barrier.", "method": {"slab": "The slab was cut from the crystal at rev-vdW-DF2's lattice (a = 2.881 Å), and is 8.6 Å thick, with its lowest 57% of atoms held and Al outermost. In rev-vdW-DF2 its surface energy is 26% above that of the lowest face that was tried, (110), at chemical potentials midway between those of the film's equilibria with its two neighbouring solids.", "dft": "Plane-wave PAW DFT in our DFT code. Each adsorbed fragment and each step was calculated alone on a slab about 11 to 14 Å wide. Learned potentials proposed poses and paths, and rev-vdW-DF2 gave the structures and the adsorbates' harmonic vibrations. r²SCAN+rVV10, optB88-vdW and RPBE are single points on those. optB88-vdW is close kin to rev-vdW-DF2, so their agreement shows little. RPBE has no dispersion, and can leave a molecule unbound on those structures, which acts as a false barrier to its landing, so its kinetics means little for bulky precursors.", "network": "The steps were listed by rule: the loss of each ligand, the scissions of small fragments, chosen transfers of H and of ligands, and the ways to volatile products. A step outside that list may be faster. A metal complex or silane that any of our cycles doses is taken only in the pose in which it lands, even where a step makes it on the face. Some have a form that is lower by 0.2 to about 2 eV, so such a step can be far too slow. A larger ligand breaks down only by the one or two routes that a rough search with the learned potential PET-MAD found easiest, and takes H in one order. That choice matters: for one Ru precursor, adding other cycles' carbon fragments cut the growth 7 to 600 times, and the precursor's own deposition thousands of times. The co-reactant by itself runs on all this cycle's steps, which depend on the precursor's ligands, so its own deposit, and whether growth counts as self-limited, can differ greatly between cycles on one face.", "rates": "Harmonic transition-state theory, on the adsorbates' own modes less a saddle's lowest, with those under 50 cm⁻¹ raised to that, and ideal gases with their full entropy. There's no tunnelling, and equivalent paths count once. Diffusion and a molecule's landing in its adsorbed state are assumed to have no barrier. An atom joins or leaves a solid, with no barrier, as a bare adatom. On a flat face a lone one usually lies well above the solid, so the last ligand may leave more easily at a real step or island. A metal atom can also do so with one of the face's O, as at a kink, and in a further run with one halogen. Either can give etching, which may or may not be real. Where DFT's layers of a compound film's own elements, or of Al or Zn, gather into islands, atoms also pass straight between those and the solids, which can speed etching as well as growth, though a step's values are a lone adatom's. Other atoms first have to leave theirs.", "simulation": "Our own mean-field rate equations, with 15 sites a nm² and nothing fitted to measurements, ran from the clean face for up to 100 cycles. Residues can go on building up for thousands, so even a growth that isn't marked as still changing may later fall, or stop. By-products never return, one with a metal, Si or B but no C or H leaves no faster than its vapour pressure in that functional allows (where it isn't also a reactant, and the calculated solids and 100 Pa of O2 can make it up; RPBE's is often many powers of ten above the others', and can give false etching), and the face keeps its structure. In a cycle, residues stay on top and block the face, and a solid that their chemical potentials favour is only noted. The precursor was also run by itself, on the steps that all its cycles on this face share, and once more with its metal's carbides, nitrides, oxides and phosphides free to grow and one atomic layer of the film within reach. Any carbon of its own can also become graphite, with no barrier, in a third such run, and in no other. In those three its own O, and its N except on a nitride, are crowded as its other fragments are. No other solid has a surface of its own, so the model can miss the growth of an oxide that ends a real window. The cycles ended sooner only where they repeated exactly, or were very slow to integrate. Any others are marked as still changing if their deposit varied by over 5% plus 0.005 atoms a nm² in the last 30, unless they swing. A swing's mean can depend on the time steps. The metal and each calculated compound of the film's two elements can grow, with no barrier to nucleation or to mixing, though a bare metal atom reaches a compound only through its pure solid, and one atomic layer of the earlier film can react in each cycle, or in the whole of a reactant's run by itself. Many windows rest on that depth. Bare foreign adatoms that are under 1e-20 a site name no solid, unless the face also holds islands of them, or bare carbon chains.", "crowding": "A fragment's binding weakens as in DFT's layers of it, or of one with the same two or more atoms other than H, and steeply beyond the densest, which a small cell can make too sharp for a large ligand. Any other, and NH3, is raised by the layer's spreading pressure times its van der Waals footprint, and if it's volatile by at most its binding. Any attraction in DFT's layers is left out, unless single atoms gather into islands. A gas with a calculated vapour pressure counts as volatile above 1e-4 Pa, a sharp switch that can itself start or stop the growth. Only this cycle's own layers lend their curves, so another cycle on this face may crowd the same fragment differently. A molecule that may lie on top of the layer takes almost no room, so one that evaporates slowly can pile up past a layer. A metal complex's saddle is raised as its reactants are, and any other by the mean of its two sides. There are no hydrogen bonds between unlike species, so NH3 and H2O are hindered too much. In 5678 of our rev-vdW-DF2 calculations of a fragment or a saddle in a layer of another, made after this rule was chosen, the mean rise was 0.52 eV, and 0.80 eV by this rule, whose mean error was 0.50 eV (77% of the rises' mean size). 40% of those layers were of O, CO, Cl or F, and 75% on pure metals. A full layer can jam, since a step's products need their whole size in it, which can give a false lack of growth. Growth can be very sensitive to those sizes: making one residue 7% smaller cut one cycle's a hundredfold, and giving fragments that differ only in H their own sizes, in place of one, moved some onsets by over 200 K, in several functionals alike. The model also assumes that H crowds only H, that bare metal atoms crowd only each other, that a co-reactant's own O, N, halogen, Si, B, Al or Zn species crowd only each other (but for O beside a halide or oxide precursor), and that all the rest crowd each other. In DFT's layers those groups do crowd each other. The assumption stands in for a real layer's defects and for reactions on top of it, so the groups' amounts can add up to more than a real face holds. One further run has a single group. Where a layer was calculated in two cells, and its lone fragment binds more strongly in the wider one than in the narrower, that gain is left out, as is any smaller repulsion."}, "checks_against_measurements": ["This model missed our pass mark against published processes (70% of each outcome right, and temperatures within 50 K, better than guessing their median and 75% in order). So did an earlier version, whose cases guided its changes. It ran at its own doses, on flat faces, and is fitted to no case, but wasn't built blind to any. Growth counted, self-limited or not, at any temperature that the paper tried, unless one foreign solid stayed favoured. The figures are rev-vdW-DF2's. Its new cases are too few for a pass. Of 6 processes that grew the metal, it grew it in 3, but all of those are just old cases with one more dose. In 6 that grew an oxide or a nitride, it grew no metal, but nothing else either. For 7 precursors, its temperatures of decomposition were a mean 219 K from the published ones (42% of the absolute temperature; +162 K with its sign), or 120 K (23%; +40 K) if their carbon can become graphite, against 85 K for guessing their median. Many of the published ones are only upper bounds, and one is disputed. On the old cases, which are no test of the changes, it grew the metal in 19 of the 24 that did (RPBE in 4, and rev-vdW-DF2 in 2 if every adsorbate crowds every other), and wrongly in 3 of the 11 that didn't. It was off by 78 K (16%; +58 K) in 18 lowest reported temperatures of growth, against 47 K for guessing, and by 267 K (50%; +255 K) in 8 of decomposition, or 126 K (24%; +37 K) with graphite, against 86 K. Temperatures outside 50 to 650 °C count as those ends, and without graphite 9 of the 15 precursors didn't decompose below 650 °C. Most of the processes that grew the metal burn the ligands of Ru, Rh or Ir, and none confirms the model's growth from a chloride, or of a silicide or an aluminide.", "The model also missed our pass mark on published processes for Co, Cu, Ni, Pt, W and four nitrides, with no silicide or aluminide among them. They were listed beforehand, but the model was then changed after runs on closely related cycles, and a few weren't calculated. In rev-vdW-DF2 it grew the metal in 13 of 15 that did (7 if every adsorbate crowds every other, and 4 in RPBE), though two of those were only a Cu precursor's own decomposition. The count stayed at 13 until more of nitrogen's steps were added, which made it 14, but that came after these results had been seen, so the gain is no test. It grew the metal in just 2 of 12 more that had been set aside as poorer tests. It grew a conducting nitride in 2 of 10 that did, and only from 450 °C. Of 28 that gave an oxide, another nitride or nothing, it wrongly grew the conductor in 11 (4 with that crowding), and nothing in 14. With O₂ or O₃ as the only co-reactant, all 12 processes of Co, Cu, Ni and W really gave oxides, but it gave the metal in 7. It was off by a mean 122 K (23% of the absolute temperature; +89 K with its sign) in 11 lowest reported temperatures of growth, most of all on the nitrides, against 79 K for guessing their median. In 11 temperatures of decomposition, many only bounds and none on Cu or Ni, it was off by 264 K (51%; +264 K), or 135 K (26%; +84 K) with graphite, against 66 K. Those figures count as 650 °C the 2 that didn't grow below that, and the 7 that didn't decompose (1 with graphite).", "Against the tabulated enthalpies of 26 whole reactions of 12 precursors (halides, carbonyls and RuO₄), for each molecule of precursor, the mean absolute error was 1.57 eV (47% of the mean size) in rev-vdW-DF2, 1.59 (47%) in r²SCAN+rVV10, 1.94 (57%) in optB88-vdW and 1.76 (52%) in RPBE. Every one was too far uphill in every method, so the methods' spread doesn't show this error. VASP repeated three of them in all but RPBE, and was a further 0.05 to 0.36 eV uphill (2% to 13% of the error). In rev-vdW-DF2, 93 differences between them of over 0.3 eV (5.1 on average) were 15% off, and 95% had the right sign. So rev-vdW-DF2 missed our pass mark (0.5 eV and 15%). For 3 that burn two precursors' ligands, the mean absolute error was 5.53 eV (8.9% of the mean size) in rev-vdW-DF2, 4.46 (7.1%) in r²SCAN+rVV10, 5.67 (9.1%) in optB88-vdW and 4.88 (7.8%) in RPBE. So rev-vdW-DF2 missed our pass mark (the same).", "Against 15 barriers of small molecules on Ru, Rh, Ir and NiAl, derived from measurements (three are those of functionals that match molecular beams, one of them RPBE), the mean absolute error was 0.41 eV (46% of the mean size) in rev-vdW-DF2, 0.50 (55%) in r²SCAN+rVV10, 0.35 (39%) in optB88-vdW and 0.16 (18%) in RPBE. On average rev-vdW-DF2 put the 7 from the gas 0.56 eV (77%) too low, the 5 splittings on the surface 0.29 eV (31%) too low and the 3 recombinations 0.28 eV (22%) too high. In rev-vdW-DF2, 29 differences between them of over 0.2 eV (0.87 on average) were 58% off, and 86% had the right sign. So rev-vdW-DF2 missed our pass mark (0.2 eV and 25%, with differences under 50% off and 85% right in sign). RPBE met it. Trends between faces are barely tested. No measured case had a halogen, a precursor or a large ligand, or was on Mo or a silicide.", "Against 9 binding energies of H, O and small molecules on Ru, Rh and Ir, derived from measurements, the mean absolute error was 0.33 eV (29% of the mean size) in rev-vdW-DF2, 0.49 (43%) in r²SCAN+rVV10, 0.33 (29%) in optB88-vdW and 0.29 (25%) in RPBE. In rev-vdW-DF2, all of them were too strong. RPBE's error is mostly that of NH₃ and two alkanes, which it binds too weakly or not at all. In rev-vdW-DF2, 7 differences between them of over 0.2 eV (0.61 on average) were 25% off, and 100% had the right sign. So rev-vdW-DF2 missed our pass mark (0.2 eV and 25%, with differences under 50% off and 85% right in sign). Trends between faces are barely tested. No measured case had a halogen, a precursor or a large ligand, or was on Mo or a compound."], "this_network": {"fragments": 95, "steps": {"with a saddle": 123, "with no saddle on their lowest proposed path": 11, "with an estimated top": 5, "dropped, since a fragment of theirs falls apart by itself": 2, "left out for want of a value": 1}, "layers": 23, "left_out": ["AlCl* + H* → Al* + HCl*"]}, "how_steps_are_given": "Each functional's list is the reaction energy and the barrier (electronic, in eV), and log10 of the rate constant per second at 200, 300 and 400 °C. All are for the bare face, and count from reactants that lie apart, so crowding changes them. A rate is the constant times each reactant's coverage, and a landing's is for one site at its dose's pressure. The bonds and the prefactor are rev-vdW-DF2's, and the prefactor goes with the electronic barrier at 300 °C. The lists of fastest steps rank only scissions, chosen transfers and desorption, and not additions or most other reverse steps, which may be faster.", "cycle": {"simulation": "rev-vdW-DF2's at 600 °C", "outcome": "self-limited growth, off the film's composition, with solid AlN favoured; a dose converts or removes nearly all of the main solid within reach, so the amounts may depend on that assumed depth", "its last cycle's balance for each Ni atom, to two figures, without traces but with side reactions, which an endless supply of gas can make huge": "NiCp(NO)(g) + 0.086 [Al(CH3)2Cl]2(g) + 29000 Al(CH3)2Cl(g) → 0.44 Ni2Al3(s) + 0.013 Ni3Al4(s) + 0.076 NiAl3(s) + 0.93 AlCp(g) + 14000 Al(CH3)3(g) + 8.6 AlH(CH3)2(g) + 14000 Al(CH3)Cl2(g) + 5.7 AlCl3(g) + 1100 AlCl(g) + 5.4 C2H2(g) + 0.28 HCN(g) + CO(g) + 7.8 H2(g) + 0.36 N2(g) + 2100 CH3(g) + 0.3 CH4(g) + 0.074 HCl(g)", "route": "One closed route along that cycle's net flows, for one unit of Ni2Al3. Others run beside it, so its net reaction needn't be the balance. On balance this route takes up no H2.", "net": {"reaction": "2 NiCp(NO)(g) + 15/2 Al(CH3)2Cl(g) → Ni2Al3(s) + 2 AlCp(g) + 5/2 AlCl3(g) + 2 CO(g) + 3 H2(g) + N2(g) + 13 CH3(g)", "electronic energy, and free energy at 200, 300 and 400 °C with each gas at 1 bar, in eV": {"rev-vdW-DF2": [22.51, 12.41, 10.69, 8.97], "r²SCAN+rVV10": [20.69, 10.59, 8.86, 7.15], "optB88-vdW": [22.19, 12.08, 10.36, 8.65], "RPBE": [21.05, 10.95, 9.23, 7.51]}, "agreement": "The functionals agree on the sign at 300 °C, where they differ by up to 1.83 eV, or 19% of its mean size.", "by_other_methods": {"about": "Enthalpy at 298 K, partly from measurement. The gases and the solid's free atoms are in each method, in Gaussians, with rev-vdW-DF2's vibrations. The atoms condense by their elements' measured enthalpies of sublimation (CRC Handbook, 2000), and a compound forms from its elements in rev-vdW-DF2. It has no spin–orbit coupling, whose lowering of a heavy atom would put deposition further downhill. No rate or simulation uses it. Against the tabulated enthalpies of 12 reductions of gaseous halides and oxides by H₂, the mean absolute error was 0.46 eV (20% of the mean size) in ωB97M-V, 0.55 (23%) in ωB97M(2) and 0.35 (15%) in CCSD(T). So ωB97M-V missed our pass mark (0.5 eV and 15%). On the 26 reactions by which the slabs' methods were checked, the mean absolute error was 0.72 eV (21% of the mean size) in ωB97M-V, 0.85 (25%) in ωB97M(2) and 0.32 (9.4%) in CCSD(T). On the 3 that burn ligands, the mean absolute error was 1.68 eV (2.7% of the mean size) in ωB97M-V, 1.68 (2.7%) in ωB97M(2) and 0.32 (2.1%) in CCSD(T) (on the 1 that gave a value). No scored case had Rh or Ir. The double hybrid ωB97M(2) can break down on Ni and Co complexes: it gives 4.0 eV for Ni(CO)4 → Ni + 4 CO, over twice CCSD(T)'s 1.9. No scored case had Co.", "enthalpy_at_25_°C_eV": {"CCSD(T)": 19.46, "ωB97M-V": 17.76, "ωB97M(2)": 21.24}}}, "doses": [{"dose": "NiCp(NO)", "sum": "2/3 Ni2Al3(s) + 2 NiCp(NO)(g) → 2 AlCp(g) + 10/3 Ni* + N2(g) + 2 O*", "steps": [{"step": "NiCp(NO)(g) → NiCp(NO)*", "times": "2", "rev-vdW-DF2": [-3.82, 0.0, 3.8, 3.8, 3.7], "r²SCAN+rVV10": [-4.2, 0.0, 3.8, 3.8, 3.7], "optB88-vdW": [-4.04, 0.0, 3.8, 3.8, 3.7], "RPBE": [-2.11, 0.0, 3.8, 3.8, 3.7]}, {"step": "NiCp(NO)* → NiCpN* + O*, with no saddle by assumption", "times": "2", "note": "Many starts of NiCp(NO)* fell apart as they relaxed on the learned potential PET-MAD, so the simulation lets it split and rejoin with no saddle, beside any path that has one. DFT didn't test that.", "reaction_energy_eV": {"rev-vdW-DF2": -3.09, "r²SCAN+rVV10": -3.08, "optB88-vdW": -3.25, "RPBE": -2.96}}, {"step": "NiCpN* → Ni(Cp)* + N*", "times": "2", "rev-vdW-DF2": [-1.24, 0.45, 8.2, 9.0, 9.6], "r²SCAN+rVV10": [-1.53, 0.48, 7.8, 8.7, 9.3], "optB88-vdW": [-1.13, 0.46, 8.0, 8.9, 9.5], "RPBE": [-1.53, 0.44, 8.3, 9.1, 9.6], "bonds_at_the_saddle": "Ni–N 2.13 Å", "log10_prefactor": 13.0}, {"step": "Ni(Cp)* → Ni* + (Cp)*", "times": "2", "rev-vdW-DF2": [-0.01, 1.02, 2.1, 3.9, 5.2], "r²SCAN+rVV10": [0.29, 1.28, -0.7, 1.6, 3.2], "optB88-vdW": [-0.15, 0.91, 3.3, 4.9, 6.0], "RPBE": [0.19, 1.13, 1.0, 3.0, 4.4], "bonds_at_the_saddle": "Ni–C 2.11 Å", "log10_prefactor": 12.9}, {"step": "2 N* → N2*", "rev-vdW-DF2": [2.02, 2.9, -18.1, -12.7, -8.9], "r²SCAN+rVV10": [2.23, 3.19, -21.2, -15.2, -11.1], "optB88-vdW": [2.07, 2.89, -18.0, -12.6, -8.8], "RPBE": [1.93, 2.78, -16.9, -11.7, -8.0], "bonds_at_the_saddle": "N–N 2.09 Å", "log10_prefactor": 12.8}, {"step": "N2* → N2(g)", "rev-vdW-DF2": [1.0, 1.0, 6.3, 8.1, 9.3], "r²SCAN+rVV10": [1.09, 1.09, 5.3, 7.3, 8.6], "optB88-vdW": [1.08, 1.08, 5.5, 7.4, 8.7], "RPBE": [0.14, 0.14, 13.0, 13.1, 13.1], "log10_prefactor": 16.9}, {"step": "1/3 Ni2Al3(s) → 2/3 Ni(s) + Al*", "times": "2", "reaction_energy_eV": {"rev-vdW-DF2": 0.52, "r²SCAN+rVV10": 0.55, "optB88-vdW": 0.47, "RPBE": 0.51}}, {"step": "Al* + (Cp)* → Al(Cp)*", "times": "2", "rev-vdW-DF2": [0.95, 1.54, -3.4, -0.5, 1.5], "r²SCAN+rVV10": [1.11, 1.71, -5.2, -2.1, 0.2], "optB88-vdW": [0.94, 1.53, -3.3, -0.5, 1.5], "RPBE": [1.07, 1.58, -3.8, -0.9, 1.2], "bonds_at_the_saddle": "Al–C 2.66 Å", "log10_prefactor": 13.0}, {"step": "Al(Cp)* → AlCp(g)", "times": "2", "rev-vdW-DF2": [2.57, 2.57, -9.3, -4.5, -1.2], "r²SCAN+rVV10": [2.79, 2.79, -11.6, -6.4, -2.8], "optB88-vdW": [2.61, 2.61, -9.7, -4.8, -1.4], "RPBE": [1.37, 1.37, 3.5, 6.0, 7.8], "log10_prefactor": 18.1}, {"step": "Ni(s) → Ni*", "times": "4/3", "reaction_energy_eV": {"rev-vdW-DF2": -0.21, "r²SCAN+rVV10": 0.05, "optB88-vdW": -0.28, "RPBE": -0.38}}]}, {"dose": "Al(CH3)2Cl", "sum": "15/2 Al(CH3)2Cl(g) + 10/3 Ni* + 2 O* → 5/3 Ni2Al3(s) + 5/2 AlCl3(g) + 2 CO(g) + 3 H2(g) + 13 CH3(g)", "steps": [{"step": "Al(CH3)2Cl(g) → Al(CH3)2Cl*", "times": "15/2", "rev-vdW-DF2": [-1.97, 0.0, 4.7, 4.9, 4.8], "r²SCAN+rVV10": [-2.16, 0.0, 4.0, 4.8, 4.8], "optB88-vdW": [-2.01, 0.0, 4.5, 4.9, 4.8], "RPBE": [-1.07, 0.0, 4.9, 4.9, 4.8]}, {"step": "Al(CH3)2Cl* → Al(CH3)Cl* + CH3*", "times": "15/2", "rev-vdW-DF2": [-0.46, 0.0, 12.4, 12.3, 12.3], "r²SCAN+rVV10": [-0.4, 0.02, 12.2, 12.2, 12.2], "optB88-vdW": [-0.49, 0.0, 12.4, 12.4, 12.4], "RPBE": [-0.6, 0.0, 12.4, 12.3, 12.4], "bonds_at_the_saddle": "Al–C 2.42 Å", "log10_prefactor": 12.3}, {"step": "Al(CH3)Cl* → Al(CH3)* + Cl*", "times": "5", "rev-vdW-DF2": [-0.55, 0.11, 11.9, 12.1, 12.3], "r²SCAN+rVV10": [-0.61, 0.16, 11.3, 11.6, 11.8], "optB88-vdW": [-0.54, 0.09, 12.1, 12.3, 12.4], "RPBE": [-0.64, 0.09, 12.2, 12.3, 12.4], "bonds_at_the_saddle": "Al–Cl 2.99 Å", "log10_prefactor": 13.1}, {"step": "Al(CH3)Cl* → AlCl* + CH3*", "times": "5/2", "rev-vdW-DF2": [-0.46, 0.45, 7.7, 8.5, 9.1], "r²SCAN+rVV10": [-0.5, 0.46, 7.6, 8.5, 9.0], "optB88-vdW": [-0.48, 0.47, 7.6, 8.4, 9.0], "RPBE": [-0.6, 0.45, 7.8, 8.6, 9.1], "bonds_at_the_saddle": "Al–C 3.27 Å", "log10_prefactor": 12.5}, {"step": "Al(CH3)* → Al* + CH3*", "times": "5", "note": "Its top isn't a converged saddle, but is held where a learned potential's was.", "rev-vdW-DF2": [-0.22, 0.78, 3.4, 4.8, 5.8], "r²SCAN+rVV10": [-0.27, 0.82, 3.0, 4.5, 5.5], "optB88-vdW": [-0.23, 0.81, 3.1, 4.6, 5.6], "RPBE": [0.01, 1.11, 0.0, 2.0, 3.4], "log10_prefactor": 11.7}, {"step": "AlCl* + Cl* → AlCl2*", "times": "5/2", "rev-vdW-DF2": [0.57, 0.71, 5.4, 6.7, 7.6], "r²SCAN+rVV10": [0.63, 0.84, 4.0, 5.6, 6.7], "optB88-vdW": [0.57, 0.69, 5.6, 6.8, 7.8], "RPBE": [0.66, 0.78, 4.6, 6.0, 7.1], "bonds_at_the_saddle": "Al–Cl 3.02 Å", "log10_prefactor": 12.9}, {"step": "AlCl2* + Cl* → AlCl3*", "times": "5/2", "rev-vdW-DF2": [0.01, 0.28, 9.8, 10.3, 10.7], "r²SCAN+rVV10": [-0.01, 0.32, 9.3, 9.9, 10.3], "optB88-vdW": [-0.01, 0.25, 10.2, 10.6, 10.9], "RPBE": [0.06, 0.3, 9.6, 10.1, 10.5], "bonds_at_the_saddle": "Al–Cl 3.29 Å", "log10_prefactor": 12.8}, {"step": "AlCl3* → AlCl3(g)", "times": "5/2", "rev-vdW-DF2": [2.74, 2.74, -12.0, -7.1, -3.7], "r²SCAN+rVV10": [2.91, 2.91, -13.8, -8.6, -5.0], "optB88-vdW": [2.8, 2.8, -12.7, -7.7, -4.2], "RPBE": [1.88, 1.88, -2.9, 0.4, 2.7], "log10_prefactor": 17.0}, {"step": "CH3* → CH2* + H*", "times": "2", "rev-vdW-DF2": [-0.2, 1.3, -0.3, 1.8, 3.4], "r²SCAN+rVV10": [-0.18, 1.35, -0.9, 1.4, 2.9], "optB88-vdW": [-0.26, 1.34, -0.7, 1.5, 3.0], "RPBE": [-0.08, 1.41, -1.5, 0.8, 2.5], "bonds_at_the_saddle": "C–H 1.59 Å", "log10_prefactor": 13.2}, {"step": "CH2* → CH* + H*", "times": "2", "rev-vdW-DF2": [0.05, 1.64, -2.3, 0.5, 2.5], "r²SCAN+rVV10": [0.01, 1.76, -3.5, -0.5, 1.6], "optB88-vdW": [0.02, 1.67, -2.6, 0.3, 2.3], "RPBE": [0.07, 1.71, -3.0, -0.1, 2.0], "bonds_at_the_saddle": "C–H 1.61 Å", "log10_prefactor": 15.0}, {"step": "CH3* → CH3(g)", "times": "13", "rev-vdW-DF2": [2.71, 2.71, -12.1, -7.3, -4.0], "r²SCAN+rVV10": [2.61, 2.61, -11.1, -6.5, -3.3], "optB88-vdW": [2.72, 2.72, -12.2, -7.4, -4.1], "RPBE": [2.31, 2.31, -7.9, -3.9, -1.0], "log10_prefactor": 16.5}, {"step": "CH* → C* + H*", "times": "2", "rev-vdW-DF2": [-0.13, 1.45, -1.0, 1.5, 3.3], "r²SCAN+rVV10": [-0.22, 1.47, -1.2, 1.3, 3.1], "optB88-vdW": [-0.16, 1.49, -1.5, 1.1, 2.9], "RPBE": [0.04, 1.63, -3.0, -0.1, 1.9], "bonds_at_the_saddle": "C–H 1.73 Å", "log10_prefactor": 14.2}, {"step": "C* + O* → CO*", "times": "2", "rev-vdW-DF2": [1.71, 2.16, -10.1, -6.1, -3.3], "r²SCAN+rVV10": [1.8, 2.32, -11.8, -7.5, -4.5], "optB88-vdW": [1.84, 2.23, -10.8, -6.7, -3.8], "RPBE": [1.76, 2.22, -10.7, -6.6, -3.7], "bonds_at_the_saddle": "C–O 2.03 Å", "log10_prefactor": 12.9}, {"step": "CO* → CO(g)", "times": "2", "rev-vdW-DF2": [1.83, 1.83, -2.1, 1.2, 3.5], "r²SCAN+rVV10": [2.04, 2.04, -4.4, -0.7, 1.9], "optB88-vdW": [1.85, 1.85, -2.3, 1.0, 3.4], "RPBE": [1.1, 1.1, 5.6, 7.6, 8.9], "log10_prefactor": 17.3}, {"step": "2 H* → H2*", "times": "3", "rev-vdW-DF2": [1.0, 1.2, 0.7, 2.9, 4.5], "r²SCAN+rVV10": [1.13, 1.35, -0.9, 1.6, 3.4], "optB88-vdW": [1.07, 1.28, -0.2, 2.2, 3.9], "RPBE": [0.84, 1.16, 1.1, 3.3, 4.8], "bonds_at_the_saddle": "H–H 0.83 Å", "log10_prefactor": 13.5}, {"step": "H2* → H2(g)", "times": "3", "rev-vdW-DF2": [0.04, 0.04, 11.3, 11.2, 11.1], "r²SCAN+rVV10": [0.03, 0.03, 11.4, 11.3, 11.2], "optB88-vdW": [0.05, 0.05, 11.2, 11.1, 11.0], "RPBE": [0.0, 0.0, 11.7, 11.5, 11.4], "log10_prefactor": 11.5}, {"step": "Ni* → Ni(s)", "times": "10/3", "reaction_energy_eV": {"rev-vdW-DF2": 0.21, "r²SCAN+rVV10": -0.05, "optB88-vdW": 0.28, "RPBE": 0.38}}, {"step": "2/3 Ni(s) + Al* → 1/3 Ni2Al3(s)", "times": "5", "reaction_energy_eV": {"rev-vdW-DF2": -0.52, "r²SCAN+rVV10": -0.55, "optB88-vdW": -0.47, "RPBE": -0.51}}]}]}, "competing_reactions": {"fastest_steps_of_each_reactant_and_ligand": {"NiCp(NO)*": [{"step": "NiCp(NO)* → NiCpN* + O*, with no saddle by assumption", "values": "as above"}, {"step": "NiCp(NO)* → Ni(Cp)* + NO*", "note": "Its lowest proposed path had no saddle. Any further barrier is the height of a pose on that path over the lowest one.", "rev-vdW-DF2": [-1.61, 0.01, 13.0, 12.9, 12.9], "r²SCAN+rVV10": [-1.72, 0.17, 11.3, 11.5, 11.7], "optB88-vdW": [-1.6, 0.0, 13.0, 13.1, 13.1], "RPBE": [-1.86, 0.08, 12.3, 12.3, 12.4], "log10_prefactor": 13.0}, {"step": "NiCp(NO)* → Ni(NO)* + (Cp)*", "note": "Its lowest proposed path only rose, with no saddle, so the barrier is a lower bound for that path.", "rev-vdW-DF2": [-0.33, 0.28, 9.8, 10.3, 10.7], "r²SCAN+rVV10": [-0.15, 0.43, 8.2, 9.0, 9.6], "optB88-vdW": [-0.25, 0.21, 10.6, 11.0, 11.2], "RPBE": [-0.78, 0.21, 10.6, 11.0, 11.3], "log10_prefactor": 12.8}, {"step": "NiCp(NO)* → NiCp(NO)(g)", "rev-vdW-DF2": [3.82, 3.82, -23.0, -15.8, -10.8], "r²SCAN+rVV10": [4.2, 4.2, -27.0, -19.1, -13.6], "optB88-vdW": [4.04, 4.04, -25.3, -17.7, -12.4], "RPBE": [2.11, 2.11, -4.7, -0.7, 2.0], "log10_prefactor": 17.8}], "Al(CH3)2Cl*": [{"step": "Al(CH3)2Cl* → Al(CH3)Cl* + CH3*", "values": "as above"}, {"step": "Al(CH3)2Cl* → Al(CH3)2* + Cl*", "rev-vdW-DF2": [-0.19, 0.16, 11.1, 11.4, 11.6], "r²SCAN+rVV10": [-0.22, 0.19, 10.8, 11.1, 11.4], "optB88-vdW": [-0.14, 0.17, 11.1, 11.4, 11.6], "RPBE": [-0.27, 0.14, 11.4, 11.6, 11.8], "bonds_at_the_saddle": "Al–Cl 3.12 Å", "log10_prefactor": 12.8}, {"step": "Al(CH3)2Cl* → Al(CH3)2Cl(g)", "rev-vdW-DF2": [1.97, 1.97, -2.6, 0.9, 3.4], "r²SCAN+rVV10": [2.16, 2.16, -4.6, -0.7, 2.0], "optB88-vdW": [2.01, 2.01, -3.0, 0.6, 3.1], "RPBE": [1.07, 1.07, 7.0, 8.8, 10.1], "log10_prefactor": 18.2}], "H2*": [{"step": "H2* → H2(g)", "values": "as above"}, {"step": "H2* → 2 H*", "rev-vdW-DF2": [-1.0, 0.2, 8.2, 8.5, 8.6], "r²SCAN+rVV10": [-1.13, 0.22, 7.9, 8.3, 8.5], "optB88-vdW": [-1.07, 0.22, 8.0, 8.3, 8.5], "RPBE": [-0.84, 0.32, 6.9, 7.4, 7.7], "bonds_at_the_saddle": "H–H 0.83 Å", "log10_prefactor": 10.2}], "(Cp)*": [{"step": "(Cp)* → cyclo[CCHCHCHCH]* + H*", "rev-vdW-DF2": [0.23, 1.55, -2.0, 0.6, 2.5], "r²SCAN+rVV10": [0.15, 1.56, -2.1, 0.6, 2.5], "optB88-vdW": [0.21, 1.63, -2.8, 0.0, 1.9], "RPBE": [0.24, 1.66, -3.2, -0.3, 1.7], "bonds_at_the_saddle": "C–H 1.52 Å", "log10_prefactor": 14.3}, {"step": "(Cp)* → CHCHCHCHCH*", "rev-vdW-DF2": [0.13, 1.61, -3.2, -0.3, 1.8], "r²SCAN+rVV10": [0.11, 1.66, -3.7, -0.7, 1.4], "optB88-vdW": [0.05, 1.55, -2.5, 0.3, 2.3], "RPBE": [0.16, 1.61, -3.2, -0.3, 1.8], "bonds_at_the_saddle": "C–C 2.47 Å", "log10_prefactor": 13.9}], "NO*": [{"step": "NO* → N* + O*", "rev-vdW-DF2": [-2.72, 0.03, 12.8, 12.8, 12.9], "r²SCAN+rVV10": [-2.88, 0.05, 12.6, 12.7, 12.7], "optB88-vdW": [-2.79, 0.01, 13.0, 13.1, 13.1], "RPBE": [-2.63, 0.04, 12.8, 12.8, 12.9], "bonds_at_the_saddle": "N–O 1.77 Å", "log10_prefactor": 13.1}, {"step": "NO* → NO(g)", "rev-vdW-DF2": [3.98, 3.98, -24.9, -17.6, -12.5], "r²SCAN+rVV10": [4.09, 4.09, -26.0, -18.5, -13.3], "optB88-vdW": [4.13, 4.13, -26.5, -18.9, -13.6], "RPBE": [3.18, 3.18, -16.4, -10.5, -6.5], "log10_prefactor": 17.4}], "CH3*": [{"step": "CH3* → CH2* + H*", "values": "as above"}, {"step": "CH3* → CH3(g)", "values": "as above"}]}, "the_precursor_alone": {"about": "One dose and purge of the precursor on the clean face at 400 °C, in rev-vdW-DF2's simulation.", "gases_given_off_less_taken_up_per_nm2": {"NiCp(NO)(g)": -5.8, "AlCp(g)": 5.2, "CpH(g)": 0.16, "H2(g)": 0.021, "N2(g)": 0.0064, "C2H2(g)": 0.0054}, "left_on_each_nm2": {"Ni*": 9.9, "O*": 5.8, "N*": 5.8, "Al(Cp)*": 0.27, "CHCHCHCCH*": 0.16}, "one_of_its_routes": "5/2 NiAl(s) + NiCp(NO)(g) → 1/2 Ni5Al3(s) + AlCp(g) + Ni* + N* + O*", "steps": [{"step": "NiCp(NO)(g) → NiCp(NO)*", "values": "as above"}, {"step": "NiCp(NO)* → NiCpN* + O*, with no saddle by assumption", "values": "as above"}, {"step": "NiCpN* → Ni(Cp)* + N*", "values": "as above"}, {"step": "Ni(Cp)* → Ni* + (Cp)*", "values": "as above"}, {"step": "5/2 NiAl(s) → 1/2 Ni5Al3(s) + Al*", "reaction_energy_eV": {"rev-vdW-DF2": 0.49, "r²SCAN+rVV10": 0.64, "optB88-vdW": 0.39, "RPBE": 0.51}}, {"step": "Al* + (Cp)* → Al(Cp)*", "values": "as above"}, {"step": "Al(Cp)* → AlCp(g)", "values": "as above"}]}, "by_thermodynamics": {"about": "Each reactant's most favourable overall reaction by itself or with the film, whatever its rate, among the calculated solids and this network's gases, by rev-vdW-DF2's free energy at 300 °C.", "NiCp(NO)": {"reaction": "17/3 NiAl(s) + NiCp(NO)(g) → 4/3 Ni5Al3(s) + 1/3 Al2O3(s) + AlN(s) + 15/4 C(s) + 5/4 CH4(g)", "electronic energy, and free energy at 200, 300 and 400 °C with each gas at 1 bar, in eV": {"rev-vdW-DF2": [-9.3, -8.93, -8.85, -8.76], "r²SCAN+rVV10": [-9.83, -9.46, -9.38, -9.3], "optB88-vdW": [-9.89, -9.52, -9.44, -9.35], "RPBE": [-7.26, -6.89, -6.81, -6.72]}, "agreement": "The functionals agree on the sign at 300 °C, where they differ by up to 2.63 eV, or 31% of its mean size."}, "Al(CH3)2Cl": {"reaction": "4/3 NiAl(s) + Al(CH3)2Cl(g) → 2/3 Ni2Al3(s) + 1/3 AlCl3(s) + 1/2 C(s) + 3/2 CH4(g)", "electronic energy, and free energy at 200, 300 and 400 °C with each gas at 1 bar, in eV": {"rev-vdW-DF2": [-1.4, -1.21, -1.17, -1.13], "r²SCAN+rVV10": [-1.47, -1.28, -1.24, -1.2], "optB88-vdW": [-1.41, -1.22, -1.18, -1.15], "RPBE": [-0.9, -0.7, -0.67, -0.63]}, "agreement": "The functionals agree on the sign at 300 °C, where they differ by up to 0.57 eV, or 54% of its mean size."}, "H2": "none"}, "decomposition_in_the_gas": {"method": "Single points in Gaussian bases in our DFT code, on PBE0-D3(BJ) structures, for the single steps that a search with the learned potential OrbMol-v2 found likeliest. Saddles have transition-state theory's rates, and bonds that break without one a ceiling, from rejoining at every collision. The rates are for 10 Pa of the vapour in 100 Pa of N2, and are forward ones alone, so less is lost where the products rejoin. Surfaces, chains and routes of several steps aren't counted, and can be far faster. Against 5 measured rates of silanes' and aluminium alkyls' eliminations at high pressure, the rates were off by a mean factor of 18.1 in ωB97M-V, 19.8 in PBE0-D3(BJ) and 86.0 in r²SCAN-D4. As free-energy barriers, in ωB97M-V, 8 differences between them of over 0.2 eV (0.68 on average) were 29% off, and 100% had the right sign. So ωB97M-V missed our pass mark (tenfold, with differences under 50% off and 85% right in sign). No transition metal's rate was checked, nor the slowing at low pressure. These rates aren't in the simulation.", "NiCp(NO)": {"fastest_at_400_°C": "NiCp(NO) → NiCp + NO", "doubts": ["Some of these results are doubtful; see the notes after them."], "log10 of a ceiling on the calculated channels' forward rate per second at 200, 300 and 400 °C": {"ωB97M-V": [-5.5, -1.3, 1.3], "PBE0-D3(BJ)": [-10.2, -5.0, -1.4], "r²SCAN-D4": [-22.2, -14.8, -9.7], "ωB97M(2)": [-17.9, -11.3, -6.7], "CCSD(T)": [-17.3, -10.8, -6.3]}, "notes_on_the_results": {"doubts": ["ωB97M-V's energy of NiCp(NO) → NiCp + NO is 108 kJ/mol below CCSD(T)'s 351 (both electronic), so the main value is unsure."]}}, "Al(CH3)2Cl": {"fastest_at_400_°C": "Al(CH3)2Cl → Al(CH3)Cl + CH3", "doubts": ["Some of these results are doubtful; see the notes after them."], "log10 of a ceiling on the calculated channels' forward rate per second at 200, 300 and 400 °C": {"ωB97M-V": [-21.8, -14.8, -9.9], "PBE0-D3(BJ)": [-19.4, -12.7, -8.2], "r²SCAN-D4": [-18.0, -11.5, -7.2], "ωB97M(2)": [-21.3, -14.4, -9.6], "CCSD(T)": [-20.6, -13.8, -9.1]}, "notes_on_the_results": {"doubts": ["The splitting of Al2(CH3)4Cl2 isn't counted as decomposition. In ωB97M-V, 0.942% of the formula units in 10 Pa are single Al(CH3)2Cl at 100 °C, and 100% at 400 °C. The total lacks their reactions with each other, and the oligomers' own channels."]}}, "H2": {"fastest_at_400_°C": "H2 → 2 H", "log10 of a ceiling on the calculated channels' forward rate per second at 200, 300 and 400 °C": {"ωB97M-V": [-39.8, -31.6, -25.8], "PBE0-D3(BJ)": [-38.0, -30.1, -24.5], "r²SCAN-D4": [-39.4, -31.3, -25.6], "ωB97M(2)": [-39.8, -31.6, -25.8], "CCSD(T)": [-40.2, -31.9, -26.1]}}}}, "simulated_growth": {"about": "Simulated every 25 °C. Growth is the metal's atoms a nm² in the last cycle, and counts from 0.15. It's unlimited, as in chemical vapour deposition, if it's over 30 or if a dose of the precursor by itself still deposits over a quarter as much after 200 to 1,900 s of it, on the shared steps, which lack any traps or routes that this cycle's add. That deposit may then still be changing, by tenfold or more. What one reactant deposits otherwise is named at about that share, and etching is a net loss of the metal. Such rates assume an endless supply of gas. Self-limited growth needn't be saturated, since the cycle may clear the residues that stop a reactant by itself. A window is where growth is self-limited, the metal's share of the deposit is within 9 at.% of the film's, the precursor doesn't go on depositing with its residues, and no foreign solid is named. One is named only if it's favoured at the end of every dose (in unlimited growth, of the precursor's), among the elements and the incomplete set of compounds, nearly all binary, that were calculated. The face also has to hold over one atom a nm² of each of its foreign elements, even if only in whole ligands, so a solid may be favoured within a window too. Of several, the one that gains most for each of its atoms is named, though another may be more stable. Wherever growth passed those tests as self-limited, up to five cycles were also run with the precursor's dose 100 times as long, and likewise with that of any co-reactant with Al or Zn. The precursor's part of a deposit is its metal, and that co-reactant's is all the rest. Unless that part was then under 4.5 atoms a nm², or under 7.5 times the usual growth, whole runs followed with the dose 10 and 100 times as long, and one that swings gives its mean. A rise from one length to the next is steep if each usual dose's length adds over 0.15 atoms a nm², and over a quarter of the usual growth. Growth doesn't count as self-limited where that part passes 45 atoms a nm² (80 for the precursor on a metal, with a co-reactant of Si or B, or with one of Al or Zn where the precursor alone deposits under 0.15) with or after a steep rise, even if it then levels off. Where the hundredfold dose gave under 45, but over 13.5 and over 22.5 times the usual growth, a dose 1,000 times as long was run too, which counts only if its own rise is steep. All those runs start from the clean face, which a longer dose can poison sooner, so a rise can be missed. The amounts are given up to 400 °C, and not for the further runs. All four functionals put every checked deposition from a halide, a carbonyl or RuO4 too far uphill, by about half of its enthalpy's mean size, so a lack of growth, or etching, may be false even where they agree.", "doubt": "Any metal from the precursor by itself grows at this compound face's rates, though it would soon cover the face, so such growth may be false. As the precursor lands, a ligand already lets go of much of its hold on the metal, so its binding includes that, and its first barriers aren't those of the whole molecule. Whether a search finds such a form is partly chance, and can make similar precursors' binding differ by over 2 eV. The precursor's carbon has no sink in the model's main runs, so any that stays shuts the face, and limits the growth by assumption. A lack of deposition by the precursor alone, or a window's upper end, is therefore no sign that it's stable. In the other limit, if its carbon can also become graphite with no barrier, which may be too easy, the precursor alone still stops up to 650 °C in rev-vdW-DF2. Other residues, or fragments that don't reach bare C, can still shut the face, so that is no sign of stability either. Growth counts as self-limited at 625 to 650 °C in optB88-vdW, but may not be saturated, since at up to 100 K less the deposit rises steeply with a longer dose. Near or below the simulated amounts of C* and O*, DFT's layers rebuild the face or react, so their saturation is unsure, and a real face may go on reacting.", "rev-vdW-DF2": {"outcomes": {"50 to 200 °C": "no growth of NiAl, with solid AlN favoured", "225 to 250 °C": "no growth of NiAl, with solid C favoured", "275 °C": "no growth of NiAl, with solid AlN favoured", "300 °C": "no growth of NiAl, with solid AlN favoured; the co-reactant by itself, from the clean face, goes on depositing its own metal", "325 to 450 °C": "the cycles deposit an excess of the co-reactant's metal, with solid AlN favoured; the co-reactant by itself, from the clean face, goes on depositing its own metal", "475 to 525 °C": "the cycles deposit an excess of the co-reactant's metal, off the film's composition, with solid AlN favoured; the co-reactant by itself, from the clean face, goes on depositing its own metal", "550 °C": "the cycles deposit an excess of the co-reactant's metal, off the film's composition, with solid AlN favoured; a dose converts or removes nearly all of the main solid within reach, so the amounts may depend on that assumed depth; the co-reactant by itself, from the clean face, goes on depositing its own metal", "575 °C": "the cycles deposit an excess of the co-reactant's metal, off the film's composition, with solid AlN favoured; a dose converts or removes nearly all of the main solid within reach, so the amounts may depend on that assumed depth", "600 °C": "self-limited growth, off the film's composition, with solid AlN favoured; a dose converts or removes nearly all of the main solid within reach, so the amounts may depend on that assumed depth", "625 °C": "self-limited growth, off the film's composition; a dose converts or removes nearly all of the main solid within reach, so the amounts may depend on that assumed depth", "650 °C": "unlimited growth, off the film's composition, with solid Al2O3 favoured"}, "°C": [100, 150, 200, 250, 300, 350, 400], "Ni in a cycle": [0, 0, 0, 0, 0, 0, 0.011], "Al in a cycle": [0, 0, 0, 0, 0.76, 7.9, 43], "Ni from the precursor alone, with no sink for its carbon": [-0.0072, 0, 0, 0, 0, 0, -0.006], "Ni from the precursor alone, if its residues can form solids, and its carbon graphite, with no barrier": [-0.0072, 0, 0, 0, 0, 0, 0], "atoms from Al(CH3)2Cl alone, in one dose after a long exposure of the clean face": [0, 0, 0, 0, 0.43, 3.4, 31], "still_changing_in_the_last_cycle": "175 to 200 and 250 to 275 °C", "earlier_cycles_that_did_grow_where_the_last_doesn't,_if_ten_or_more": {"200 °C": 10, "225 °C": 11}, "C left in broken ligands by its first dose": [0, 0.05, 0.49, 0.65, 0.79, 0.86, 0.96], "at_300_°C_where_the_cycles_give_no_growth": {"left_on_each_nm2": {"Al*": 11, "O*": 6.1, "N*": 6.0, "Al(CH3)*": 5.5}, "most_limiting_step": "The face is still slowly filling with O, of which the doses remove less than they bring."}}, "r²SCAN+rVV10": {"outcomes": {"50 to 125 °C": "no growth of NiAl, with solid Al2O3 favoured", "150 to 175 °C": "no growth of NiAl, with solid AlN favoured", "200 to 225 °C": "no growth of NiAl, with solid C favoured", "250 °C": "no growth of NiAl, with solid AlN favoured", "275 to 525 °C": "the cycles deposit an excess of the co-reactant's metal, with solid AlN favoured; the co-reactant by itself, from the clean face, goes on depositing its own metal", "550 to 625 °C": "the cycles deposit an excess of the co-reactant's metal, off the film's composition, with solid AlN favoured; the co-reactant by itself, from the clean face, goes on depositing its own metal", "650 °C": "the cycles deposit an excess of the co-reactant's metal, off the film's composition, with solid AlN favoured; a dose converts or removes nearly all of the main solid within reach, so the amounts may depend on that assumed depth; the co-reactant by itself, from the clean face, goes on depositing its own metal"}, "°C": [100, 150, 200, 250, 300, 350, 400], "Ni in a cycle": [0, 0, 0, 0, 0, 0.0071, 0.011], "Al in a cycle": [0, 0, 0.014, 0.92, 14, 96, 480], "Ni from the precursor alone, with no sink for its carbon": [0, 0.014, 0, 0, 0, 0, 0], "Ni from the precursor alone, if its residues can form solids, and its carbon graphite, with no barrier": [0, 0.014, 0, 0, 0, 0, 0], "atoms from Al(CH3)2Cl alone, in one dose after a long exposure of the clean face": [0, 0, 0, 0.078, 12, 90, 450], "still_changing_in_the_last_cycle": "100 and 200 °C", "C left in broken ligands by its first dose": [0, 0.011, 0.41, 1.2, 1.4, 1.6, 1.7], "at_250_°C_where_the_cycles_give_no_growth": {"left_on_each_nm2": {"Al*": 9.2, "Al(CH3)*": 6.4, "O*": 6.1, "N*": 6.0}, "most_limiting_step": "The face is still slowly filling with N and O, of which the doses remove less than they bring."}}, "optB88-vdW": {"outcomes": {"50 to 175 °C": "no growth of NiAl, with solid AlN favoured", "200 to 250 °C": "no growth of NiAl, with solid C favoured", "275 °C": "no growth of NiAl, with solid AlN favoured", "300 °C": "no growth of NiAl, with solid AlN favoured; the co-reactant by itself, from the clean face, goes on depositing its own metal", "325 to 475 °C": "the cycles deposit an excess of the co-reactant's metal, with solid AlN favoured; the co-reactant by itself, from the clean face, goes on depositing its own metal", "500 to 525 °C": "growth, off the film's composition, with solid AlN favoured; the co-reactant by itself, from the clean face, goes on depositing its own metal", "550 to 575 °C": "growth, off the film's composition, with solid AlN favoured; a dose converts or removes nearly all of the main solid within reach, so the amounts may depend on that assumed depth; the co-reactant by itself, from the clean face, goes on depositing its own metal", "600 °C": "growth, off the film's composition, with solid AlN favoured; a dose converts or removes nearly all of the main solid within reach, so the amounts may depend on that assumed depth; the deposit rises steeply with a longer dose of Al(CH3)2Cl, to several layers", "625 to 650 °C": "self-limited growth, off the film's composition, with solid C favoured; a dose converts or removes nearly all of the main solid within reach, so the amounts may depend on that assumed depth"}, "°C": [100, 150, 200, 250, 300, 350, 400], "Ni in a cycle": [0, 0, 0, 0, 0, 0, 0.012], "Al in a cycle": [0, 0, 0, 0, 0.41, 6.4, 38], "Ni from the precursor alone, with no sink for its carbon": [-0.0096, 0, 0, 0, 0, 0, -0.0089], "Ni from the precursor alone, if its residues can form solids, and its carbon graphite, with no barrier": [-0.0096, 0, 0, 0, 0, 0, -0.0083], "atoms from Al(CH3)2Cl alone, in one dose after a long exposure of the clean face": [0, 0, 0, 0, 0.48, 3.9, 21], "still_changing_in_the_last_cycle": "225, 275 and 450 to 475 °C", "earlier_cycles_that_did_grow_where_the_last_doesn't,_if_ten_or_more": {"225 °C": 14}, "C left in broken ligands by its first dose": [0, 0.014, 0.048, 0.09, 0.19, 0.26, 0.36], "at_300_°C_where_the_cycles_give_no_growth": {"left_on_each_nm2": {"Al*": 10, "O*": 6.1, "N*": 6.0, "Al(CH3)*": 4.5}, "most_limiting_step": "The face is still slowly filling with O, of which the doses remove less than they bring."}}, "RPBE": {"outcomes": {"50 to 125 °C": "no growth of NiAl, with solid AlN favoured", "150 to 200 °C": "no growth of NiAl, with solid C favoured", "225 to 250 °C": "no growth of NiAl, with solid AlN favoured", "275 °C": "no growth of NiAl, with solid AlN favoured; the co-reactant by itself, from the clean face, goes on depositing its own metal", "300 to 375 °C": "the cycles deposit an excess of the co-reactant's metal, with solid AlN favoured; the co-reactant by itself, from the clean face, goes on depositing its own metal", "400 to 475 °C": "the cycles deposit an excess of the co-reactant's metal, with solid Al2O3 favoured; the co-reactant by itself, from the clean face, goes on depositing its own metal", "500 °C": "the cycles deposit an excess of the co-reactant's metal, off the film's composition, with solid AlN favoured; the co-reactant by itself, from the clean face, goes on depositing its own metal", "525 to 550 °C": "the cycles deposit an excess of the co-reactant's metal, off the film's composition, with solid AlN favoured; a dose converts or removes nearly all of the main solid within reach, so the amounts may depend on that assumed depth; the co-reactant by itself, from the clean face, goes on depositing its own metal", "575 to 650 °C": "the cycles deposit an excess of the co-reactant's metal, off the film's composition; a dose converts or removes nearly all of the main solid within reach, so the amounts may depend on that assumed depth; the co-reactant by itself, from the clean face, goes on depositing its own metal"}, "°C": [100, 150, 200, 250, 300, 350, 400], "Ni in a cycle": [0, 0, 0, 0, 0.0061, 0.019, 0.017], "Al in a cycle": [0, 0, 0, 0, 3.5, 28, 120], "Ni from the precursor alone, with no sink for its carbon": [-0.036, 0, 0, 0, 0, 0.0092, 0.023], "Ni from the precursor alone, if its residues can form solids, and its carbon graphite, with no barrier": [-0.036, 0, 0, 0, 0, 0.01, 0.024], "atoms from Al(CH3)2Cl alone, in one dose after a long exposure of the clean face": [0.012, 0, 0, 0.064, 3.7, 29, 120], "still_changing_in_the_last_cycle": "175, 375 to 425 and 475 °C", "earlier_cycles_that_did_grow_where_the_last_doesn't,_if_ten_or_more": {"175 °C": 17, "200 °C": 13}, "C left in broken ligands by its first dose": [0, 0, 0, 0.0096, 0.017, 0.031, 0.068], "at_275_°C_where_the_cycles_give_no_growth": {"left_on_each_nm2": {"Al*": 9.8, "O*": 6.3, "N*": 5.8, "AlH*": 2.4}, "most_limiting_step": "The face is still slowly filling with O, of which the doses remove less than they bring."}}, "rev-vdW-DF2, if every adsorbate crowds every other": {"50 to 200 °C": "no growth of NiAl, with solid AlN favoured", "225 to 450 °C": "no growth of NiAl, with solid C favoured", "475 °C": "no growth of NiAl, with solid AlN favoured", "500 to 550 °C": "no growth of NiAl, with solid Al2O3 favoured", "575 to 650 °C": "self-limited growth, off the film's composition, with solid AlN favoured; a dose converts or removes nearly all of the main solid within reach, so the amounts may depend on that assumed depth"}, "rev-vdW-DF2, if a metal atom can join or leave the film with one halogen, as at a kink": {"50 to 200 °C": "no growth of NiAl, with solid AlN favoured", "225 to 250 °C": "no growth of NiAl, with solid C favoured", "275 °C": "no growth of NiAl, with solid AlN favoured", "300 °C": "no growth of NiAl, with solid AlN favoured; the co-reactant by itself, from the clean face, goes on depositing its own metal", "325 to 450 °C": "the cycles deposit an excess of the co-reactant's metal, with solid AlN favoured; the co-reactant by itself, from the clean face, goes on depositing its own metal", "475 to 525 °C": "the cycles deposit an excess of the co-reactant's metal, off the film's composition, with solid AlN favoured; the co-reactant by itself, from the clean face, goes on depositing its own metal", "550 °C": "the cycles deposit an excess of the co-reactant's metal, off the film's composition, with solid AlN favoured; a dose converts or removes nearly all of the main solid within reach, so the amounts may depend on that assumed depth; the co-reactant by itself, from the clean face, goes on depositing its own metal", "575 °C": "the cycles deposit an excess of the co-reactant's metal, off the film's composition, with solid AlN favoured; a dose converts or removes nearly all of the main solid within reach, so the amounts may depend on that assumed depth", "600 °C": "self-limited growth, off the film's composition, with solid AlN favoured; a dose converts or removes nearly all of the main solid within reach, so the amounts may depend on that assumed depth", "625 °C": "self-limited growth, off the film's composition; a dose converts or removes nearly all of the main solid within reach, so the amounts may depend on that assumed depth", "650 °C": "unlimited growth, off the film's composition, with solid Al2O3 favoured"}}, "one_simulated_cycle": {"about": "Cycle 6 of rev-vdW-DF2's simulation at 600 °C, on each nm². Only the largest amounts are given.", "doses": [{"dose": "NiCp(NO)", "gases_given_off_less_taken_up": {"NiCp(NO)(g)": -11, "AlCp(g)": 9.8, "N2(g)": 3.7, "CO(g)": 3.4, "C2H2(g)": 1.3, "H2(g)": 0.5, "HCN(g)": 0.054}, "left_after_its_purge": {"Ni*": 7.8, "O*": 7.2, "N*": 4.5, "C2*": 0.22}, "change_in_solids": {"Ni2Al3(s)": -2.5, "Ni5Al3(s)": 1.5, "NiAl(s)": 1.1, "NiAl3(s)": -0.43, "Ni3Al4(s)": -0.058}}, {"dose": "Al(CH3)2Cl", "gases_given_off_less_taken_up": {"Al(CH3)2Cl(g)": -300000, "Al(CH3)3(g)": 150000, "Al(CH3)Cl2(g)": 150000, "CH3(g)": 22000, "AlCl(g)": 11000, "AlH(CH3)2(g)": 92, "H2(g)": 87}, "left_after_its_purge": {"C*": 7.8, "Al*": 6.2, "N*": 1.3, "C2*": 0.15}, "change_in_solids": {"Ni2Al3(s)": 7.2, "Ni5Al3(s)": -1.5, "NiAl3(s)": 1.2, "NiAl(s)": -1.0, "Ni3Al4(s)": 0.19}}, {"dose": "H2", "gases_given_off_less_taken_up": {"H2(g)": -4.7, "C2H2(g)": 1.9, "CH4(g)": 1.2, "CH3(g)": 0.12, "C2H4(g)": 0.038, "HCN(g)": 0.01}, "left_after_its_purge": {"Al*": 6.2, "C*": 2.8, "N*": 1.3}, "change_in_solids": {}}]}, "simulated_window_up_to_400_°C": {"rev-vdW-DF2": "none", "r²SCAN+rVV10": "none", "optB88-vdW": "none", "RPBE": "none", "agreement": "No functional has one.", "rev-vdW-DF2, if every adsorbate crowds every other": "none", "rev-vdW-DF2, if the steps whose tops weren't found have no barrier": "none", "rev-vdW-DF2, if a metal atom can join or leave the film with one halogen, as at a kink": "none"}}